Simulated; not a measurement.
{"formula": "CeRhIn", "space_group": "P-62m", "property": "a calculation that gave no result", "of": {"calculation": "magnetocrystalline anisotropy", "settings": {"functional": "r2SCAN", "self-consistent": false}}, "method": {"name": "magnetocrystalline anisotropy, for the crystal as relaxed in r²SCAN", "program": "dft"}, "notes": ["The remaining notes are on the crystal's structure and ground state.", "A real form can lie above another if it is made at high pressure or temperature. DFT can also misrank two forms, as r²SCAN puts rutile above anatase, and hcp Co above bcc.", "r²SCAN leaves the 4f electron of trivalent Ce at the Fermi level, which can make an insulator a metal. A partly filled 4f shell has several states in r²SCAN, and a calculation can end in one that is up to 0.1 eV per atom above the lowest.", "r²SCAN can give a metal moments that are too large, or that the real one lacks, and can choose the wrong order."], "caution": "The crystal's structure or ground state is in some doubt; see the notes after the results.", "structure": {"cell": {"a": 7.59, "c": 4.025}, "sites": [["Ce", "3f", 0.4135, 0, 0], ["Rh", "1a", 0, 0, 0], ["Rh", "2d", "1/3", "2/3", 0.5], ["In", "3g", 0.7523, 0, 0.5]], "relaxed_in": "r²SCAN", "starting_structure": "a calculated one from the Materials Project"}, "ground_state": {"method": "r²SCAN", "program": "dft", "energy_above_hull_meV_per_atom": 34, "magnetic_order": "ferromagnetic", "kind_of_order_is_decided_in_this_method": false}, "notes_on_the_results": {"notes": ["The anisotropy is not settled, since the spins' response to spin–orbit coupling could not be solved.", "The remaining notes are on the crystal's structure and ground state.", "The crystal lies 34 meV per atom above another structure of this formula, one built by analogy with a form of LuRhIn, in space group Pnma.", "The magnetic order is undecided, since the lowest states are too close to rank with confidence."]}, "run_times": {"this_calculation": ["r²SCAN single point with force-theorem magnetic anisotropy, stopped by an error (9 atoms, 225 k-points, spin-polarised): 70 s on 16 vCPUs (AMD EPYC)."]}}